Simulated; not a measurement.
{"property": "migration barrier of a dopant or an impurity", "host": "BN", "host_structure": "zinc-blende", "guest": "Cu", "defect": "interstitial Cu", "charge": 1, "unpaired_electrons": 0, "choice_of_charge": "A rough first look in r²SCAN tried the charges +2, +1 and 0. This one was taken as the lowest of those over part of the gap. It needn't be the stable one at a given Fermi level.", "definition": "The highest point of the lowest path that was found on which the guest can travel without end in at least one direction, counted from the defect's lowest form (a form is a relaxed local minimum), at a fixed charge and spin. As for diffusion in equilibrium, the path needn't pass through that form, though a guest that starts there has to get out of it first. The guest may take a host atom's site while that atom stays beside it (within 3.3 Å for the lowest form, unless the path has a lower one, and about 4.7 Å on the way, or 0.3 Å more in the larger cell). It leaves out the energy to form the defect, and any trapping at others.", "method": "Plane-wave PAW DFT in our DFT code, on the host's r²SCAN lattice, with the supercell fixed and all atoms free. Forms were relaxed from many starts and joined by climbing-image elastic bands, in r²SCAN at 420 eV, in 128 sites with one mean-value k-point. The search then went on from its low forms and hops in 432 sites with the Γ point. In all it took 111 relaxations and 64 bands in r²SCAN. r²SCAN's barrier is from single points on the deciding structures, at 520 eV with one mean-value k-point. HSE06's adds to each of those the change from r²SCAN to HSE06 in the 128-site cell, where both relaxed the forms and the bands. HSE06 had no search of its own. The barrier has no spin polarisation. Single points at 420 eV, with the searches' k-points, then tested the lowest form and the highest saddle against r²SCAN's triplet and, if that lay under 2.5 eV above, against a start with opposite spins. Warnings about magnetism can come from those. A charged cell has a uniform background, and no correction, which would nearly cancel in a barrier. There is no zero-point, thermal, spin–orbit or added dispersion term.", "known_errors": "Against measured barriers of interstitials, r²SCAN missed 13 in covalent semiconductors, mostly silicon, by 0.11 eV on average (at worst 0.75 too low); 5 of H, Li and He in TiO₂, SnO₂ and In₂O₃ by 0.42 eV on average (at worst 1.15 too low); and 10 loosely measured ones, most in nitrides, by 0.43 eV on average (at worst 1.15 too low). HSE06 did about as well. None was of a halogen or in HfO₂, ZrO₂ or Al₂O₃, and a measured barrier can include trapping or be along a harder direction. The search can miss a lower form or path. A second one, with other random starts and twice the effort, moved 3 of 97 barriers by over 0.1 eV. VASP, on the same structures, came within 0.02 eV of 18 r²SCAN barriers of closed-shell defects in hosts with a gap, on average, and 0.11 at worst.", "migration_barrier_eV": {"r2SCAN": 0.52, "HSE06": 0.45}, "r2SCAN_barrier_is_for_travel": "in all three dimensions", "directions": {"about": "These are r²SCAN's as relaxed, and those by extent count from form A. Directions and planes are in the conventional cell, and stand for their equivalents, which together may span more dimensions than one path does. All but the lowest had a lighter search, and so are upper bounds.", "r2SCAN_barriers_by_extent_of_travel_eV": {"in all three dimensions": 0.53}}, "path": {"about": "Structures and energies here are r²SCAN's as relaxed, before the final single points, and energies count from form A. A letter stands for all of a form's copies by symmetry, and a hop may be taken either way. Up to five of the lowest forms are listed, with those on the path. Other atoms than those named may lie well off their sites.", "forms": {"A": {"r2SCAN_energy_eV": 0.0, "is": "Cu between the sites. Nearest to the guest are 3 N at 1.77 Å and 3 B at 1.83 Å."}, "B": {"r2SCAN_energy_eV": 0.34, "is": "Cu between the sites. Nearest to the guest are 4 N at 1.74 to 1.78 Å and 6 B at 1.90 to 2.04 Å."}, "C": {"r2SCAN_energy_eV": 0.89, "is": "Cu on a site of B, with a displaced B atom 1.8 Å from it. Nearest to the guest are 4 N at 1.77 to 1.92 Å and 1 B at 1.81 Å."}}, "hops": [{"hop": 1, "between": ["A", "A"], "largest_moves": "Cu by 1.3 Å", "r2SCAN_energies_along_it_eV": [0.0, 0.24, 0.53, 0.24, 0.0], "is_the_highest": true}, {"hop": 2, "between": ["A", "A"], "largest_moves": "Cu by 1.3 Å", "r2SCAN_energies_along_it_eV": [0.0, 0.1, 0.18, 0.09, 0.0]}], "a_sequence_of_hops_that_repeats": [1, 2], "at_the_highest_saddle": "Nearest to the guest are 4 B at 1.71 to 1.91 Å and 5 N at 1.76 to 2.01 Å."}, "r2SCAN_as_relaxed_by_sites_in_the_supercell_eV": {"128": 0.49, "432": 0.53, "128, for the larger cell's form and saddle": 0.49}, "structures": {"about": "The cells are the host's r²SCAN ones. The atoms are those within 4.5 Å of the guest, in Å from it, as r²SCAN relaxed them. The saddle needn't lie beside the lowest form.", "space_group": "F-43m (216)", "conventional_cell_ang": [[3.61, 0.0, 0.0], [0.0, 3.61, 0.0], [0.0, 0.0, 3.61]], "supercell_ang": [[0.0, 10.829, 10.829], [10.829, 0.0, 10.829], [10.829, 10.829, 0.0]], "lowest_form": ["Cu 0.00 0.00 0.00", "N 0.40 -1.59 -0.65", "N -1.59 0.66 -0.40", "N 0.65 0.40 1.59", "B -0.33 -0.71 -1.66", "B 1.66 -0.33 0.71", "B -0.71 1.66 0.33", "N -1.33 -1.33 1.33", "B 1.35 1.36 -1.35", "N 2.31 0.47 -0.41", "N 0.47 0.42 -2.31", "N 0.42 2.31 -0.47", "B -0.46 -2.33 0.40", "B -2.33 -0.40 0.47", "B -0.40 -0.46 2.33", "N 2.33 -1.40 1.39", "N -1.40 -1.39 -2.33", "N -1.39 2.33 1.40", "B 1.41 -2.34 -1.42", "B -2.34 1.42 -1.41", "B 1.42 1.41 2.34", "N 0.46 -3.16 1.34", "N -3.16 -1.34 -0.46", "N -1.34 0.46 3.16", "B 3.19 -0.46 -1.35", "B -0.46 1.36 -3.19", "B 1.36 -2.27 2.27", "B -2.28 -2.27 -1.36", "B 1.35 3.19 0.46", "B -2.27 1.37 2.28", "N 2.28 -1.36 -2.27", "N -1.37 2.28 -2.28", "N 2.27 2.28 1.37", "N -1.38 -3.20 -0.47", "N 0.47 -1.38 3.20", "N -3.20 0.47 1.38", "B 1.40 -0.47 -3.21", "B 3.21 1.40 0.47", "B -0.47 3.21 -1.40", "B -2.25 -2.25 2.25", "N 2.25 2.25 -2.25", "N 2.29 -3.18 -0.46", "N -3.18 0.47 -2.29", "N 0.46 2.29 3.18", "B 3.20 -2.28 0.44", "B -2.28 -0.44 -3.20", "B -0.44 3.20 2.28", "N 0.47 -3.21 -2.32", "N 2.32 0.47 3.22", "N -3.21 2.32 -0.47", "B -0.44 -2.31 -3.22", "B 3.22 -0.44 2.32", "B -2.32 3.23 0.44", "B 1.37 -4.07 0.44", "B -4.07 -0.44 -1.37", "B -0.44 1.37 4.07", "N 4.08 -1.36 -0.45", "N -1.36 0.45 -4.08", "N 0.45 4.08 1.36", "N 0.46 -1.37 -4.09", "N 4.09 0.46 1.37", "N -1.37 4.09 -0.46", "B -0.45 -4.09 -1.38", "B 1.38 -0.45 4.09", "B -4.09 1.38 0.45"], "highest_saddle": ["Cu 0.00 0.00 0.00", "B -1.17 1.17 0.42", "N 0.25 -0.25 1.72", "B 1.15 -1.15 0.75", "B -0.85 -1.05 -1.35", "B 1.05 0.85 -1.35", "N -1.88 -0.01 -0.37", "N 0.01 1.88 -0.37", "N 0.10 -1.98 -0.33", "N 1.98 -0.10 -0.33", "N 0.09 -0.09 -2.21", "B -0.79 -1.03 2.44", "B 1.03 0.79 2.44", "B -2.66 -0.98 0.58", "B 0.98 2.66 0.58", "N -1.71 -1.88 1.47", "N 1.88 1.71 1.47", "N -1.80 1.80 1.51", "B -0.82 -2.82 0.58", "B 2.82 0.82 0.58", "B -0.86 2.71 -1.30", "B -2.71 0.86 -1.30", "N 1.99 -1.99 1.54", "B 2.83 -1.01 -1.25", "B 1.01 -2.83 -1.25", "N -1.75 1.75 -2.17", "B -0.84 0.84 -3.08", "N 1.90 1.74 -2.16", "N -1.74 -1.90 -2.16", "B 1.00 -1.00 -3.08", "N 1.89 -1.89 -2.14", "B -2.65 0.81 2.40", "B -0.81 2.65 2.40", "N 0.08 1.72 3.28", "N -1.72 -0.08 3.28", "N -3.54 -0.07 1.48", "N 0.07 3.54 1.48", "N 0.09 -1.94 3.33", "N 1.94 -0.09 3.33", "B -2.70 2.70 0.55", "B 1.00 -2.84 2.43", "B 2.84 -1.00 2.43", "N -3.57 1.76 -0.35", "N -1.76 3.57 -0.35", "N 0.09 -3.71 1.49", "N 3.71 -0.09 1.49", "N 1.89 3.53 -0.33", "N -3.53 -1.89 -0.33", "B 2.80 2.64 -1.23", "B -2.64 -2.80 -1.23", "B 2.84 -2.84 0.58", "N -1.73 -3.70 -0.33", "N 3.70 1.73 -0.33", "B -2.65 -0.98 -3.06", "B 0.98 2.65 -3.06", "N 0.07 3.56 -2.17", "N -3.56 -0.07 -2.17", "N 1.91 -3.71 -0.33", "N 3.71 -1.91 -0.33", "B -0.81 -2.81 -3.06", "B 2.81 0.81 -3.06", "N 3.70 -0.09 -2.15", "N 0.09 -3.70 -2.15", "N -1.73 -0.08 -3.95", "N 0.08 1.73 -3.95", "B -0.82 0.82 4.19", "N 0.08 -1.90 -3.95", "N 1.90 -0.08 -3.95", "B 1.00 -1.00 4.21"]}, "warnings_in_any_run_including_those_set_aside": {"cutoff_below_recommended": "The cutoff of 420 eV is below the recommended 500 eV.", "lost_moment": "An atom or the cell lost its initial magnetic moment.", "barrier_in_doubt": "The path is highest at an end point, so it has no barrier, to the accuracy of force_tolerance.", "neb_end_point": "The last end point is at least 0.337 eV higher than another geometry on the same side of the energy maximum, so the barrier from this end point is underestimated."}, "run_times": ["a first look at one charge, with several r²SCAN relaxations side by side, in our DFT code (129 atoms): 182 s on 16 vCPUs (AMD EPYC).", "a stretch of the search, which is many r²SCAN relaxations and elastic bands, in our DFT code, 2 runs (129 to 433 atoms): 3,766 to 4,899 s each on 16 vCPUs (AMD EPYC).", "r²SCAN single point, in our DFT code, 2 runs (129 atoms): 16 to 18 s each on 16 vCPUs (AMD EPYC).", "r²SCAN single point, at the higher cutoff and on the finer mesh, in our DFT code, 2 runs (433 atoms): 64 to 76 s each on 16 vCPUs (AMD EPYC).", "relaxations in r²SCAN and then in HSE06, in our DFT code (129 atoms): 62 s on 16 vCPUs (AMD EPYC).", "elastic bands in r²SCAN and then in HSE06, with their ends' relaxations, in our DFT code (129 atoms): 230 s on 16 vCPUs (AMD EPYC).", "HSE06 single point, in our DFT code (129 atoms): 37 s on 16 vCPUs (AMD EPYC).", "r²SCAN single points that test a closed shell against spin-polarised states, in our DFT code, 3 runs (129 to 433 atoms): 42 to 209 s each on 16 vCPUs (AMD EPYC)."]}